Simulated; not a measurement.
{"formula": "MgVSi2O6", "space_group": "C2/c", "property": "magnetic ordering temperature, exchange couplings and magnons", "method": {"name": "r²SCAN+U (U = 1 eV on V) fit to collinear orders' energies, with a classical Monte Carlo", "program": "The DFT code and UppASD 6.0.2", "known_error": "On oxides and fluorides with a U it was mostly too low, and came within a quarter of the measured ordering temperature for 7 of 9 in our first test but only 1 of 11 in a second, where it gave 0.1 to 2 times the measured one, and it was far too high for a ferromagnetic iodide."}, "notes": ["The couplings are from the energies of collinear orders, with the relaxed crystal held. 15 runs were made, in cells of up to 40 atoms. The k-meshes have 24 to 45 points.", "The magnons are from linear spin-wave theory without anisotropy.", "The Curie–Weiss temperature is much rougher than an ordering temperature, and can have the wrong sign where couplings compete.", "A coupling's neighbours are the number of such pairs that an atom of its first site has, on average.", "With the same couplings, quantum spins S would have mean-field and Curie–Weiss temperatures (S + 1)/S times as large as these classical ones.", "With a U the couplings and magnons may still be too strong. Classical spins order too low, which can hide that in the temperature.", "The remaining notes are on the crystal's structure and ground state.", "In our tests on oxides, the gap in r²SCAN with a U missed measured ones by 0.5 eV on average, and was about as often too wide as too narrow.", "r²SCAN+U can choose the wrong magnetic order, or give one to a crystal that really has none."], "caution": "Some of these results are doubtful; see the notes after them.", "values": {"neel_temperature_K": null, "mean_field_temperature_K": 323, "curie_weiss_temperature_K": -324, "model_keeps_the_order": true, "magnon_bandwidth_meV": 56, "fastest_magnon_speed_km_per_s": 22, "slowest_magnon_speed_km_per_s": 2.6, "mean_spins_with_what_they_induce_μB": {"V": 3.0}, "chief_couplings": [{"pair": "V–V", "distance_Å": 3.11, "neighbours": 2, "spins": "opposed", "J_meV": -41.7}, {"pair": "V–V", "distance_Å": 5.33, "neighbours": 2, "spins": "parallel", "J_meV": -0.18}, {"pair": "V–V", "distance_Å": 5.54, "neighbours": 2, "spins": "opposed", "J_meV": -0.07}, {"pair": "V–V", "distance_Å": 6.73, "neighbours": 4, "spins": "parallel", "J_meV": 0.07}]}, "structure": {"cell": {"a": 10.124, "b": 8.864, "c": 5.326, "beta": 111.87}, "sites": [["Mg", "4e", 0, 0.237, 0.25], ["V", "4e", 0, 0.5902, 0.25], ["Si", "8f", 0.2056, 0.0898, 0.697], ["O", "8f", 0.1184, 0.2431, 0.6509], ["O", "8f", 0.1226, 0.4018, 0.1743], ["O", "8f", 0.1524, 0.0297, 0.3779]], "relaxed_in": "r²SCAN+U (U = 1 eV on V)", "starting_structure": "a calculated one from the Alexandria database"}, "ground_state": {"method": "r²SCAN+U", "program": "dft", "energy_above_hull_meV_per_atom": 21, "magnetic_order": "antiferromagnetic"}, "notes_on_the_results": {"notes": ["They are fitted to E = −Σ J e·e over pairs of unit vectors, so a positive J favours parallel spins. There are 6 couplings, out to 7.3 Å, which take in those of longer bonds. Of the couplings, 2 are too small to tell from none, and taken as none. The fit misses the energies by 0.02 meV per spin, where those energies span 84 meV per spin.", "All of one atom's couplings add up to: V +83.5 meV. In such a sum each counts as positive where it favours this order. In the model, parallel spins lie 84 meV per spin above this order, with the structure held.", "In the model this order is stable against every small turn, so no spiral, canting or other order lies lower.", "In a classical Monte Carlo (UppASD) it orders at 33 K, against 323 K in mean field. Its couplings of over a twentieth of the strongest join the spins only into chains. The Monte Carlo's figure then rests on what little holds the order together, and on the shape of the sample that was simulated, so it isn't given as a value. Whether and where the real crystal orders would also depend on quantum fluctuations and on the anisotropy, which is left out."]}, "run_times": {"this_property": ["r²SCAN+U single point, 2 runs (20 atoms, 45 k-points, spin-polarised): 25 to 37 s each on 4 vCPUs (AMD EPYC).", "r²SCAN+U single point, 13 runs (40 atoms, spin-polarised): from 10 s to 19 s (both of those: 24 k-points) on 16 vCPUs (AMD EPYC), summing to 3.1 min.", "UppASD, classical Heisenberg Monte Carlo temperature scan with the model's ground state and spin waves (2 spins and 10 couplings per cell, supercells of some thousands of spins): 27 s on 16 vCPUs (Intel Xeon).", "Together these used 60 vCPU-minutes."]}}